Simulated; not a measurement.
{"material": "amorphous Hf₃₇Ta₃₁Al₂₅Zr₇ oxide", "nominal_atomic_percent": {"Al": 8.25, "Hf": 12.21, "O": 67.0, "Ta": 10.23, "Zr": 2.31}, "how_its_cells_were_made": "The learned potential PET-MAD-S 1.6 cooled 6 melts of about 98 atoms (starting temperature 4300 to 4500 K) at 95 to 98 K/ps, with its pressure corrected to DFT's, to 45% of their starting temperature, and then to 300 K in a few ps. VASP, in r²SCAN+rVV10 without spin, then relaxed each glass's atoms and volume at 0 K. Springs kept the hot anions from pairing. So fast a quench leaves more disorder than a real glass has, and the composition may really crystallise or unmix.", "cell": "Number 3 of 6. One cell's values scatter about the glass's.", "atoms_in_the_cell": {"Al": 8, "Hf": 12, "O": 65, "Ta": 10, "Zr": 2}, "structure": {"method": "A learned potential's quench, last relaxed in r²SCAN+rVV10 by our DFT code.", "cubic_cell_side_angstrom": 10.757, "positions_angstrom": {"Al": [[6.53, 7.09, 9.85], [6.58, 4.15, 4.18], [4.28, 9.32, 7.84], [10.65, 7.85, 6.85], [8.98, 1.33, 2.97], [1.71, 9.92, 8.64], [8.84, 9.28, 1.93], [3.15, 2.75, 1.15]], "Hf": [[10.27, 9.76, 4.44], [0.88, 1.62, 6.87], [2.44, 9.3, 5.09], [7.3, 9.02, 6.86], [8.68, 2.4, 9.45], [8.31, 1.83, 6.18], [8.31, 6.94, 4.66], [7.12, 9.94, 10.41], [0.23, 3.1, 0.94], [5.08, 9.42, 1.9], [1.44, 10.37, 1.46], [5.23, 7.7, 4.67]], "O": [[10.03, 2.76, 2.79], [5.33, 8.49, 6.73], [7.16, 9.68, 1.86], [10.58, 5.16, 1.54], [0.98, 4.73, 4.41], [4.53, 3.95, 0.82], [0.71, 10.66, 5.77], [10.28, 2.68, 5.52], [1.65, 1.63, 1.36], [7.66, 6.83, 6.69], [4.87, 2.47, 7.78], [5.72, 0.51, 0.52], [3.4, 4.64, 6.01], [8.05, 3.26, 4.58], [9.24, 8.25, 3.31], [3.74, 1.95, 10.32], [2.85, 9.8, 7.0], [1.35, 9.81, 3.45], [3.31, 7.32, 5.37], [2.02, 6.77, 3.05], [7.33, 8.51, 8.88], [7.67, 3.55, 7.25], [9.37, 5.4, 5.62], [7.5, 5.78, 9.07], [0.86, 8.0, 5.4], [0.6, 7.98, 1.28], [3.13, 8.65, 9.1], [7.45, 1.67, 2.27], [7.25, 0.21, 6.59], [4.26, 9.43, 4.05], [4.37, 1.95, 2.28], [5.15, 10.48, 8.76], [4.98, 6.52, 9.16], [3.33, 6.42, 0.64], [9.91, 10.64, 2.38], [8.78, 3.81, 0.39], [6.5, 2.79, 10.31], [6.48, 5.92, 4.51], [9.16, 6.78, 0.15], [6.74, 6.15, 0.73], [5.69, 8.5, 0.09], [7.44, 0.8, 9.27], [1.04, 9.8, 10.34], [1.63, 0.87, 8.44], [4.07, 5.19, 3.55], [3.27, 9.85, 1.31], [2.05, 4.17, 1.6], [9.69, 4.17, 8.68], [1.29, 3.61, 7.29], [8.98, 0.61, 4.58], [1.16, 3.8, 10.01], [2.41, 5.93, 8.06], [9.03, 9.36, 0.16], [10.0, 1.69, 10.64], [7.0, 8.54, 4.81], [1.16, 6.48, 10.11], [2.73, 1.77, 5.72], [0.39, 8.8, 8.22], [9.26, 8.64, 6.03], [6.49, 4.15, 2.41], [9.62, 1.6, 7.71], [10.26, 6.4, 7.83], [8.75, 5.49, 3.15], [5.45, 3.02, 4.92], [5.17, 7.54, 2.62]], "Ta": [[5.95, 2.41, 1.43], [8.51, 5.43, 1.21], [1.43, 6.17, 1.39], [3.22, 6.82, 9.47], [5.25, 1.51, 9.4], [4.07, 2.93, 6.14], [2.62, 5.71, 4.57], [9.95, 4.05, 4.34], [0.79, 4.83, 8.55], [8.42, 5.29, 7.6]], "Zr": [[5.01, 5.61, 1.73], [10.53, 8.16, 10.15]]}}, "density": {"method": "The volume that VASP's r²SCAN+rVV10 gave after the learned potential's quench.", "known_error": "It was 4% from the measured density (root mean square) in 45 oxide glasses and dense films.", "g_per_cm3": 7.19}, "thermal_conductivity": {"method": "Calculated by the harmonic theory of Allen and Feldman, in r²SCAN+rVV10 without spin, by our plane-wave PAW DFT code. That relaxed the cell's atoms again at its volume, to 0.003 eV/Å, and found its force constants by perturbation theory, at 500 eV and Γ. They were interpolated to 4×4×4 wavevectors, with the long-ranged forces of the Born charges. A mode's diffusivity sums its couplings to the others by the heat flux, and we gave that sum's delta function a Gaussian's standard deviation of 1.2 meV, which is four spacings of the lower half of the modes. The modes have Bose–Einstein statistics, and the structure is frozen at every temperature. Anharmonicity, the long free paths of sound waves, any electrons' heat and a film's interfaces are left out.", "known_error": "It usually reads low, and it failed its check on films. For about 55 bulk oxide glasses at room temperature, it gave a median 0.8 of the measured value, and 0.65 to 1.1 for eight in ten. About a quarter of those were measured as diffusivities, which we multiplied by our own heat capacities. For 19 oxide and nitride films the median was 0.8 too, but that range was 0.5 to 1.6, and it predicted the changes between one laboratory's films no better than assuming none. In–Zn and In–Ga–Zn oxides read 0.45 to 0.75, and no oxide of Hf or Zr could be checked. Other temperatures are nearly unchecked, and the cold values can be much lower still, as Si₃N₄'s was at 100 K.", "at_300_k_w_per_m_k": 0.739, "along_x_y_and_z_at_300_k_w_per_m_k": [0.77, 0.713, 0.733], "by_temperature_w_per_m_k": {"100 K": 0.354, "150 K": 0.494, "200 K": 0.6, "250 K": 0.68, "300 K": 0.739, "400 K": 0.815, "500 K": 0.86, "600 K": 0.887}}, "dielectric_response": {"method": "Perturbation theory in r²SCAN+rVV10 by our DFT code, on a shifted 2×2×2 mesh, with the ions' part from the harmonic modes at Γ. One soft mode can dominate that part in a cell.", "known_error": "These weren't themselves checked against measurements. In 356 oxide cells both constants were a median 2% above those of a method in VASP, whose static constant erred by about 25% against measured oxides. That one was 1.6 to 1.8 times too high for five of nine films with much La or Zr, and only 0.4 to 0.6 of the four highest measured constants, those of Nb₂O₅, SrTa₂O₆, LaLuO₃ and a bismuth borate.", "electronic_dielectric_constant": 3.91, "static_dielectric_constant": 14.8, "mean_born_charges_e": {"Al": 3.15, "Hf": 4.96, "O": -2.3, "Ta": 5.42, "Zr": 5.21}}, "run_times": ["r²SCAN+rVV10 relaxation, perturbation theory with a field and Allen–Feldman sums in our DFT code (97 atoms): 961 s on 16 vCPUs (AMD EPYC)."]}